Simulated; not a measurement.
{"formula": "Sr2ZnMoN4", "space_group": "Pmmn", "property": "band gap", "method": {"name": "HSE06, without phonons or spin–orbit coupling, but for the values that name the coupling", "program": "dft", "known_error": "In our tests on 150 semiconductors to which it gave 1 to 4 eV, HSE06 missed the measured gap by 0.3 eV on average, and was up to about 1 eV too narrow in ionic ones."}, "notes": ["HSE06's band edges were sought on its k-mesh, at points where the ground state's bands lie at or near their edges, and where its own levels pointed to a narrower gap. So a place that symmetry doesn't fix is usually taken from those bands, and is only rough.", "Coordinates of k are in the reciprocal axes of the conventional cell."], "values": {"band_gap_eV": 2.42, "gap_type": "indirect, but nearly direct", "valence_top_at": "near k = (0, 0.22, 0.49)", "conduction_bottom_at": "zone-boundary point k = (0, 0, 0.5)", "least_direct_gap_eV": 2.45, "least_direct_gap_at": "zone-boundary point k = (0, 0, 0.5)", "band_gap_with_spin_orbit_eV": 2.42}, "structure": {"origin_choice": 2, "cell": {"a": 5.843, "b": 6.991, "c": 6.164}, "sites": [["Sr", "4e", 0.25, 0.0002, 0.2409], ["Zn", "2a", 0.25, 0.25, 0.7851], ["Mo", "2b", 0.25, 0.75, 0.8017], ["N", "4e", 0.25, 0.5183, 0.6475], ["N", "4f", 0.5026, 0.25, 0.0133]], "relaxed_in": "r²SCAN", "starting_structure": "a calculated one from the Alexandria database"}, "ground_state": {"method": "r²SCAN", "program": "dft", "energy_above_hull_meV_per_atom": 21, "band_gap_eV": 1.71, "magnetic_order": "none"}, "notes_on_the_results": {"notes": ["At their nearest, the two edges' k-points lie 0.20 Å⁻¹ apart.", "Spin–orbit coupling doesn't change the gap in r²SCAN on this structure, and so is taken not to change HSE06's."]}, "run_times": {"this_property": ["HSE06 single point with band energies (16 atoms, 32 k-points, bands at 2 k-points): 18 s on 16 vCPUs (AMD EPYC).", "r²SCAN+SOC single point with band energies (16 atoms, 36 k-points, with a search for the band edges over many further k-points): 15 s on 16 vCPUs (AMD EPYC).", "Together these used 8.8 vCPU-minutes.", "Of these, the runs added for a study of the band edges with spin–orbit coupling (methods run: r²SCAN+SOC) used 4.0 vCPU-minutes.", "A calculation may also rest on runs that weren't added for it."]}}